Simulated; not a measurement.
{"formula": "SiSe2", "space_group": "P2_1/c", "property": "point defect", "of": {"defect": "As on Se's site", "site": ["Se", "4e", 0.4177, 0.171, 0.3986]}, "method": {"name": "HSE06 supercell at one k-point, with the atoms held where r²SCAN+rVV10 left them after a search in PBEsol, and corrected for its size", "program": "VASP 6.6.1, with our DFT code for the band gap and the permittivities, and pydefect 0.10.1 for the correction"}, "notes": ["Charges from +1 to −1 were calculated, in a supercell of 96 atoms whose images lie 13.7 Å apart. There, at one mean-value k-point, away from Γ, VASP relaxed twelve defect structures with PBEsol, and then, with r²SCAN+rVV10, the best at each charge that the defect held. A relaxation stops, often at its first step in the second functional, once it is predicted to gain under 4 meV more in the first or 8 meV in the second, and that gain is counted. One that runs out of steps may have up to 50 meV left. The size correction (after Kumagai and Oba) uses a static permittivity of 4.4 to 8.0 by axis. Of three sites it is on the one that is lowest at a charge of −1, by 0.14 and 0.21 eV in PBEsol. Its other charges were started only there, and on another site its levels may differ. Of the eight sites that Se has, only three were calculated.", "Only the nearest neighbours are listed, so longer bonds may be left out.", "The remaining notes are on the crystal's structure and ground state.", "A crystal with this formula and space group has been made, but this one began from another, predicted structure, and needn't have the same arrangement of atoms.", "The gap in r²SCAN+rVV10 is typically 20 to 30% too narrow, by our tests."], "caution": "Some of these results are doubtful; see the notes after them.", "values": {"host_band_gap_eV": 3.09, "stable_charges": [1, 0, -1], "transition_levels": [{"charges": "+1/0", "above_valence_band_eV": 0.33, "below_conduction_band_eV": 2.75}, {"charges": "0/-1", "above_valence_band_eV": 1.6, "below_conduction_band_eV": 1.49}]}, "structure": {"cell": {"a": 6.877, "b": 16.45, "c": 11.982, "beta": 90.69}, "sites": [["Si", "4e", 0.1616, 0.1543, 0.2789], ["Si", "4e", 0.1658, 0.5034, 0.2927], ["Si", "4e", 0.3355, 0.1507, 0.7227], ["Si", "4e", 0.336, 0.693, 0.2247], ["Se", "4e", 0.0888, 0.6707, 0.0996], ["Se", "4e", 0.1617, 0.0274, 0.2011], ["Se", "4e", 0.161, 0.2467, 0.1384], ["Se", "4e", 0.2236, 0.1119, 0.8938], ["Se", "4e", 0.281, 0.0347, 0.6219], ["Se", "4e", 0.3324, 0.6092, 0.3757], ["Se", "4e", 0.3379, 0.676, 0.7879], ["Se", "4e", 0.4177, 0.171, 0.3986]], "relaxed_in": "r²SCAN+rVV10", "starting_structure": "a guess, made by putting other elements into another crystal's structure, and relaxing or resizing it with learned potentials"}, "ground_state": {"method": "r²SCAN+rVV10", "program": "our DFT code", "energy_above_hull_meV_per_atom": 0, "magnetic_order": "none"}, "notes_on_the_results": {"notes": ["VASP then ran HSE06 on three of the defect's structures and on the perfect cell, with the atoms held. Those are the states that were stable in r²SCAN or might become so, and the hybrid hasn't tested any other charge. The valence-band top is the perfect cell's highest level, moved by r²SCAN's step from its k-point to the true top, and the gap of 3.1 eV is HSE06's by our DFT code.", "As the Fermi level rises through the gap, the defect's charge goes from +1 to 0, then −1. (+1/0) lies 0.33 eV above the valence-band top and 2.75 eV below the conduction-band bottom. (0/−1) lies 1.60 eV above the valence-band top and 1.49 eV below the conduction-band bottom.", "Counting from the valence-band top, the study from r²SCAN+rVV10's energies, in the same gap, has (+1/0) at 0.30 eV; (0/−1) at 1.54 eV.", "At a charge of −1, it has 2 Si at 2.27 Å, where Se had 2 Si at 2.28 Å, and lies 0.3 Å off the site. At a charge of 0, with one unpaired electron and 73% of the atoms' spin on one As, it has 2 Si at 2.34 Å, where Se had 2 Si at 2.28 Å. At a charge of +1, it has 2 Si at 2.38 to 2.42 Å and 1 Se at 2.58 Å, where Se had 2 Si at 2.28 Å, and lies 1.0 Å off the site, and one Se atom has moved 0.9 Å off its site.", "HSE06 often makes so wide a gap too narrow, by a few tenths of an eV or, in the widest, by over 2 eV, so levels may lie further from one edge or both than is given, and one just inside the true gap may be missed."], "on_the_method": {"known_error": "Only two deep acceptors' levels were checked, which were 0.06 and 0.13 eV deeper than measured."}}, "run_times": {"this_property": ["Our DFT code, r²SCAN single point, 2 runs (48 atoms): 16 s (8 k-points) and 29 s (36 k-points) on 16 vCPUs (AMD EPYC).", "Our DFT code, r²SCAN single point with band energies, 3 runs (48 atoms): from 18 s (20 k-points, bands at 4 k-points) to 36 s (8 k-points, bands at 28 k-points) on 16 vCPUs (AMD EPYC), summing to 75 s.", "Our DFT code, HSE06 single point with band energies (48 atoms, 4 k-points, bands at 1 k-point): 6.7 min on 32 vCPUs (Intel Xeon).", "Our DFT code, r²SCAN DFPT Γ-point phonons, permittivity and Born charges with their ground state (48 atoms, 12 k-points, 24-point k-mesh for the density and further k-points of its own for the field's response): 7.5 min on 16 vCPUs (AMD EPYC).", "pydefect, finite-size charge corrections, 13 runs: 2 to 4 s each on 4 vCPUs, summing to 31 s.", "Its runs, timed or not, include those on the perfect crystal, and the semilocal search for the defect's structures."]}}